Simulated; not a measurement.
{"formula": "ScHfV2O6", "space_group": "P1", "property": "band gap", "method": {"name": "HSE06, without phonons or spin–orbit coupling, but for the values that name the coupling", "program": "dft", "known_error": "In our tests on seven magnetic oxides of Ti or V, HSE06's gap was 0.9 to 2.2 eV wider than the measured one."}, "notes": ["Whether the gap is direct is judged in the zone of the magnetic cell, which is twice as large as the crystal's primitive cell and folds its bands.", "HSE06 can hold up moments and open a false gap in a compound that is really a metal, as many with one d electron or a mixed valence are.", "That is with the moments along c, and is only an estimate, since a magnet's band edges may be other states in the two methods.", "The remaining notes are on the crystal's structure and ground state.", "r²SCAN+U can choose the wrong magnetic order, or give one to a crystal that really has none.", "With a U, an order of the d orbitals can distort a crystal far more than it really does."], "caution": "The crystal's structure or ground state is in some doubt; see the notes after the results.", "structure": {"cell": {"a": 5.227, "b": 5.241, "c": 5.587, "alpha": 117.38, "beta": 90.04, "gamma": 119.63}, "sites": [["Sc", "1a", 0, 0, 0], ["Hf", "1a", 0.5024, 0.9967, 0.4991], ["V", "1a", 0.2998, 0.5909, 0.8895], ["V", "1a", 0.7986, 0.5872, 0.3863], ["O", "1a", 0.1001, 0.7773, 0.1758], ["O", "1a", 0.1998, 0.7716, 0.6842], ["O", "1a", 0.3936, 0.4885, 0.1779], ["O", "1a", 0.5789, 0.4778, 0.6863], ["O", "1a", 0.6911, 0.0812, 0.1833], ["O", "1a", 0.8993, 0.0932, 0.6825]], "relaxed_in": "r²SCAN+U (U = 1 eV on V)", "starting_structure": "a calculated one from the Alexandria database"}, "values": {"band_gap_eV": 1.71, "gap_type": "indirect", "least_direct_gap_eV": 1.78, "band_gap_with_spin_orbit_eV": 1.71, "sizes_of_the_largest_moments_within_atomic_spheres_μB": {"V": 2.13}}, "ground_state": {"method": "r²SCAN+U", "program": "dft", "energy_above_hull_meV_per_atom": 36, "band_gap_eV": 0.7, "band_gap_with_spin_orbit_eV": 0.7, "magnetic_order": "antiferromagnetic"}, "notes_on_the_results": {"notes": ["Spin–orbit coupling doesn't change the gap in r²SCAN+U on this structure, and so is taken not to change HSE06's.", "The remaining notes are on the crystal's structure and ground state.", "The crystal's relaxation began in space group R3 with 10 atoms in the primitive cell, and didn't keep that symmetry.", "Against the structure on which the magnetic orders were first compared, the lowest one's relaxation strains the crystal by up to 1.0%."]}, "run_times": {"this_property": ["HSE06 single point with band energies (20 atoms, 32 k-points, bands at 2 k-points, spin-polarised): 74 s on 16 vCPUs (AMD EPYC)."]}}